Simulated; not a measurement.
{"formula": "Gd(SH)S", "space_group": "P2_1/m", "property": "electric field gradients and quadrupole couplings", "method": {"name": "r²SCAN", "program": "dft", "known_error": "In our tests on 74 crystals, none a known magnet or with a U, 83 quadrupole couplings lay typically 10% from the measured ones, but small ones can be far off, and in four salts with nearly degenerate d orbitals Fe's Mössbauer splittings were mostly 1.6 to 3 times too large."}, "notes": ["The gradients are for atoms at rest. Vzz is the tensor's principal value of largest size. A coupling is the size of eQVzz/h, for the isotope's tabulated quadrupole moment Q (Stone, IAEA, INDC(NDS)-0833, 2021). A site's number counts its element's sites in the structure's order.", "Spin–orbit coupling is left out, which can move the gradients at and beside Gd. In our tests it moved some heavy elements' by next to nothing, and Bi's in Bi₂Se₃ by over half.", "The gradient at Gd is less sure than the known error says: in our tests on three metals, Gd's was 0.4 to 1.6 times the measured one.", "The gradients are those of the magnetic state, whose order, uneven filling of the orbitals or slight distortion can give a site a gradient or an asymmetry that the structure's symmetry forbids. Where it makes a site's atoms differ, the largest is given. An NQR line leaves out the hyperfine field of that order, which would split it.", "Our tests had no ²H.", "The remaining notes are on the crystal's structure and ground state.", "The gap in r²SCAN is typically 20 to 30% too narrow, by our tests.", "r²SCAN can choose the wrong magnetic order, or give one to a crystal that really has none."], "caution": "Some of these results are doubtful; see the notes after them.", "values": {"sites": {"Gd": {"Vzz_1e21_V_per_m2": -2.71, "asymmetry": 0.12, "isotope": "155Gd", "quadrupole_coupling_size_MHz": 83.3, "highest_NQR_line_MHz": 41.7}, "H": {"Vzz_1e21_V_per_m2": 2.2, "asymmetry": 0.01, "isotope": "2H", "quadrupole_coupling_size_MHz": 0.152, "highest_NQR_line_MHz": 0.115}, "S1": {"Vzz_1e21_V_per_m2": 0.9, "asymmetry": 0.87, "Vzz_axis": "towards a neighbouring Gd", "isotope": "33S", "quadrupole_coupling_size_MHz": 1.5, "highest_NQR_line_MHz": 0.842}, "S2": {"Vzz_1e21_V_per_m2": 15.0, "asymmetry": 0.03, "Vzz_axis": "along a (towards a neighbouring H)", "isotope": "33S", "quadrupole_coupling_size_MHz": 25.2, "highest_NQR_line_MHz": 12.6}}}, "structure": {"cell": {"a": 5.419, "b": 4.239, "c": 7.278, "beta": 109.23}, "sites": [["Gd", "2e", 0.1698, 0.25, 0.3178], ["H", "2e", 0.506, 0.25, 0.9236], ["S", "2e", 0.7218, 0.25, 0.4265], ["S", "2e", 0.7597, 0.25, 0.9392]], "relaxed_in": "r²SCAN", "starting_structure": "a calculated one, made by putting other elements into a structure from the Materials Project or the Crystallography Open Database and relaxing it with the learned potential PET-OMat"}, "ground_state": {"method": "r²SCAN", "program": "dft", "energy_above_hull_meV_per_atom": 0, "magnetic_order": "antiferromagnetic"}, "notes_on_the_results": {"notes": ["By Löwdin's projections, S1's p orbital along the axis of Vzz holds 1.58 electrons, and the two across it 1.61 each on average; S2's p orbital along the axis of Vzz holds 1.23 electrons, and the two across it 1.72 each on average. These counts move charge from anions to cations, so they compare only between sites with like neighbours, and to about 0.03 electron. In our tests such counts followed large changes of a gradient, but not always those of about 10%.", "Where the asymmetry is near 1, Vzz's sign and axis say little."]}, "run_times": {"this_property": ["r²SCAN single point with electric field gradients (16 atoms, 120 k-points, spin-polarised): 20 s on 16 vCPUs (Intel Xeon).", "r²SCAN single point (16 atoms, 120 k-points, spin-polarised): 38 s on 16 vCPUs (Intel Xeon).", "Together these used 15 vCPU-minutes."]}}